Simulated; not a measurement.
{"formula": "Cu3O2(SO4)", "space_group": "P2_1", "property": "electric field gradients and quadrupole couplings", "method": {"name": "r²SCAN+U (U = 3 eV on Cu)", "program": "dft", "known_error": "In our tests on 74 crystals, none a known magnet or with a U, 83 quadrupole couplings lay typically 10% from the measured ones, but small ones can be far off, and in four salts with nearly degenerate d orbitals Fe's Mössbauer splittings were mostly 1.6 to 3 times too large."}, "notes": ["The gradients are for atoms at rest. Vzz is the tensor's principal value of largest size. A coupling is the size of eQVzz/h, for the isotope's tabulated quadrupole moment Q (Stone, IAEA, INDC(NDS)-0833, 2021). A site's number counts its element's sites in the structure's order.", "The gradients are those of the magnetic state, whose order, uneven filling of the orbitals or slight distortion can give a site a gradient or an asymmetry that the structure's symmetry forbids. Where it makes a site's atoms differ, the largest is given. An NQR line leaves out the hyperfine field of that order, which would split it.", "The remaining notes are on the crystal's structure and ground state.", "In our tests on ten oxides and oxychlorides of divalent Cu, the gap in r²SCAN with a U missed measured ones by 0.4 eV on average, and was from 1.0 too narrow to 0.4 too wide.", "r²SCAN+U can choose the wrong magnetic order, or give one to a crystal that really has none."], "caution": "Some of these results are doubtful; see the notes after them.", "values": {"sites": {"Cu1": {"Vzz_1e21_V_per_m2": -8.03, "asymmetry": 0.2, "Vzz_axis": "at 77° to its shortest bond (to O)", "isotope": "63Cu", "quadrupole_coupling_size_MHz": 42.7, "highest_NQR_line_MHz": 21.5}, "Cu2": {"Vzz_1e21_V_per_m2": -17.1, "asymmetry": 0.76, "Vzz_axis": "at 78° to its shortest bond (to O)", "isotope": "63Cu", "quadrupole_coupling_size_MHz": 90.8, "highest_NQR_line_MHz": 49.6}, "Cu3": {"Vzz_1e21_V_per_m2": -14.6, "asymmetry": 0.02, "Vzz_axis": "at 84° to its shortest bond (to O)", "isotope": "63Cu", "quadrupole_coupling_size_MHz": 77.6, "highest_NQR_line_MHz": 38.8}, "S": {"Vzz_1e21_V_per_m2": 1.88, "asymmetry": 0.29, "isotope": "33S", "quadrupole_coupling_size_MHz": 3.16, "highest_NQR_line_MHz": 1.6}, "O1": {"Vzz_1e21_V_per_m2": 13.6, "asymmetry": 0.74, "isotope": "17O", "quadrupole_coupling_size_MHz": 8.41, "highest_NQR_line_MHz": 2.32}, "O2": {"Vzz_1e21_V_per_m2": 6.7, "asymmetry": 0.94, "isotope": "17O", "quadrupole_coupling_size_MHz": 4.15, "highest_NQR_line_MHz": 1.11}, "O3": {"Vzz_1e21_V_per_m2": -5.89, "asymmetry": 0.7, "isotope": "17O", "quadrupole_coupling_size_MHz": 3.64, "highest_NQR_line_MHz": 1.01}, "O4": {"Vzz_1e21_V_per_m2": 13.4, "asymmetry": 0.29, "isotope": "17O", "quadrupole_coupling_size_MHz": 8.28, "highest_NQR_line_MHz": 2.44}, "O5": {"Vzz_1e21_V_per_m2": 13.6, "asymmetry": 0.41, "isotope": "17O", "quadrupole_coupling_size_MHz": 8.42, "highest_NQR_line_MHz": 2.45}, "O6": {"Vzz_1e21_V_per_m2": 13.7, "asymmetry": 0.33, "isotope": "17O", "quadrupole_coupling_size_MHz": 8.48, "highest_NQR_line_MHz": 2.49}}}, "structure": {"cell": {"a": 6.213, "b": 5.168, "c": 7.09, "beta": 102.35}, "sites": [["Cu", "2a", 0.0474, 0, 0.4677], ["Cu", "2a", 0.1292, 0.9587, 0.8593], ["Cu", "2a", 0.3931, 0.4821, 0.7009], ["S", "2a", 0.341, 0.5178, 0.1582], ["O", "2a", 0.124, 0.6158, 0.0368], ["O", "2a", 0.1405, 0.2418, 0.6794], ["O", "2a", 0.1788, 0.7418, 0.6536], ["O", "2a", 0.3073, 0.2602, 0.2367], ["O", "2a", 0.4082, 0.7018, 0.3221], ["O", "2a", 0.4993, 0.0134, 0.966]], "relaxed_in": "r²SCAN+U (U = 3 eV on Cu)", "starting_structure": "a calculated one from the Alexandria database"}, "ground_state": {"method": "r²SCAN+U", "program": "dft", "energy_above_hull_meV_per_atom": 79, "magnetic_order": "antiferromagnetic"}, "notes_on_the_results": {"notes": ["By Löwdin's projections, Cu1's d orbitals hold 9.30 electrons, and dxy + dx²−y² − (dxz + dyz)/2 − dz² is −0.59, with z along the axis of Vzz; Cu2's d orbitals hold 9.31 electrons, and dxy + dx²−y² − (dxz + dyz)/2 − dz² is −0.61, with z along the axis of Vzz; Cu3's d orbitals hold 9.29 electrons, and dxy + dx²−y² − (dxz + dyz)/2 − dz² is −0.62, with z along the axis of Vzz. These counts move charge from anions to cations, so they compare only between sites with like neighbours, and to about 0.03 electron. A positive imbalance makes Vzz more positive, but uneven p orbitals, which aren't counted, often outweigh it.", "Where the asymmetry is near 1, Vzz's sign and axis say little.", "The remaining notes are on the crystal's structure and ground state.", "The crystal's relaxation began in space group Cmc2_1 with 20 atoms in the primitive cell, and didn't keep that symmetry.", "The electrons with a U may settle in several states, and this is the lowest that a search found in this cell."]}, "run_times": {"this_property": ["r²SCAN+U single point with electric field gradients (40 atoms, 105 k-points, spin-polarised): 99 s on 16 vCPUs (AMD EPYC).", "r²SCAN+U single point (40 atoms, 105 k-points, spin-polarised): 2.7 min on 16 vCPUs (Intel Xeon).", "Together these used 69 vCPU-minutes."]}}